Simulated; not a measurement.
{"formula": "Zn4ZrTiO8", "space_group": "C2/m", "property": "Bader charges", "method": {"name": "r²SCAN, with Bader's analysis of the density", "program": "our DFT code", "known_error": "In our tests on over 100 crystals, our DFT code's and VASP's mean charges of an element differed by 0.01 e in the median, and by about 0.3 e at most, in perchlorates, where our DFT code's match a calculation with all the electrons."}, "notes": ["A Bader charge is not an oxidation state: in a salt it's usually smaller, and in an alloy it also counts how the atoms share the space.", "Our own script averages the atoms' charges, and gives any maximum of the density on a bond between two like atoms of a non-metal or metalloid to those atoms.", "The remaining notes are on the crystal's structure and ground state.", "The gap in r²SCAN is typically 20 to 30% too narrow, by our tests."], "values": {"mean_charges_e": {"Zn": 1.35, "Zr": 2.65, "Ti": 2.34, "O": -1.3}, "mean_basin_volumes_Å3": {"Zn": 9.9, "Zr": 9.8, "Ti": 6.9, "O": 12.8}}, "structure": {"cell": {"a": 10.614, "b": 5.94, "c": 6.145, "beta": 125.16}, "sites": [["Zn", "4e", 0.25, 0.25, 0], ["Zn", "4i", 0.3607, 0, 0.6056], ["Zr", "2a", 0, 0, 0], ["Ti", "2c", 0, 0, 0.5], ["O", "4i", 0.226, 0, 0.7355], ["O", "4i", 0.2385, 0, 0.2164], ["O", "8j", 0.0028, 0.2282, 0.2642]], "relaxed_in": "r²SCAN", "starting_structure": "a calculated one from the Materials Project"}, "ground_state": {"method": "r²SCAN", "program": "our DFT code", "energy_above_hull_meV_per_atom": 76, "magnetic_order": "none"}, "run_times": {"this_property": ["Our DFT code, r²SCAN single point with Bader charges (14 atoms, 240 k-points): 31 s on 4 vCPUs (AMD EPYC)."]}}